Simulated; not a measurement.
{"film": "amorphous In–Ga–Zn oxide (In:Ga:Zn = 3:1:1)", "defect": "one added H", "series": "Added H atoms in amorphous In–Ga–Zn oxide (In:Ga:Zn = 3:1:1), from site to site", "method": "Plane-wave PAW DFT in our DFT code, at the one k-point (¼, ¼, ¼) and at the film's own fixed lattice. r²SCAN found the structures, with the middle of a smooth cutoff at 330 eV in the searches and then at 540 eV. HSE06, DD-PBE0 and HISS are single points at those structures, at 510 eV. DD-PBE0 has 1/ε∞ = 0.26 of exact exchange, by the film's calculated ε∞, and HISS is a double range-separated hybrid. An even number of electrons was relaxed without spin, and then tested for a lower magnetic state in r²SCAN, but in the hybrids only at saddles with a narrow gap. \"HSE06, relaxed\" is no single point, but has each structure converged again in HSE06. At each charge DFT relaxed starting structures about the site, and for a full shell that stayed there a learned potential proposed more. The lowest form at the site was taken, which needn't be the lowest in the cell. Where hops were searched, it then settled, step by step, into any lower minimum that it reaches with its electrons kept, either over less than 0.2 eV or, if that minimum is no hop away, by a way no higher than its lowest hop. Values are for the settled form unless they say otherwise. H was searched throughout one sphere, of radius 3.5 Å about an O, so its forms lie at different places. At +1 it's a hydroxyl. At −1 it was searched as H⁻ on metal, and separately as a hydroxyl beside two electrons that metals trap within 4.2 Å of the H, and a level takes the lower of those in each method unless it says otherwise. That second search mostly began by drawing two metals together as the O between them made way. It had no learned potential, hops or settling, so how fast its form arises is unknown, and charge 0 wasn't started from it. A hop moves an O or H by over 1.5 Å to another site, or changes what an H is bonded to. It keeps any trapped electrons at every minimum and saddle on its way, and in r²SCAN has a barrier back of at least 0.15 eV. Its barrier is r²SCAN's highest saddle over the start, with no zero-point energy or correction for images. Where it has several, those within 0.1 eV of that one were tested too, and some lower ones, as where its prefactor is large. Its rate adds the waiting time over any of them that lengthens the wait by a quarter or more in some method. An untested one may still be the slowest. A rate is along that one way, and counts no time in any minimum but the start. A hop's end may fall further. A single hop may be undone, so these aren't the activation energies of diffusion. Climbing-image nudged elastic bands (NEBs) ran towards the likeliest neighbouring minima. A saddle was sought at each hump, and any that converged was relaxed down both sides, until saddles, or NEBs with no hump, joined the two ends, or a few rounds had run. The lowest hops found are given, with each sort of end in turn. Rates are from harmonic transition-state theory with quantum modes and no thermal expansion, times Skodje and Truhlar's tunnelling factor for a parabolic barrier. A prefactor is one saddle's rate divided by exp(−barrier/kT), so it includes the zero-point energy, which the barrier leaves out. Every method's rate has r²SCAN's prefactor, in which any other mode within 15 cm⁻¹ of zero counts as 15. The modes are the whole cell's, at the lower cutoff. Structures and charges are r²SCAN's. In, Ga and Zn count as bonded to O within 2.65, 2.35 and 2.5 Å, and to H within 2.45, 2.2 and 2.25. A bond to O is broken or made if it passes that by 0.15 Å on both sides. Coordinates are in Å from the O, the vacant site, the H or the middle of two H.", "film's_making": "The film is modelled by 8 cubic, periodic and stoichiometric cells of 168 atoms, with no surface and no hydrogen of their own. A learned potential cooled each from a melt, at 10 K/ps from 1,900 to 700 K, at no pressure. r²SCAN relaxed the cells to zero pressure, though a cube keeps a shear stress of about 1 GPa, and aged them: it put a vacancy (neutral, and +2) or a proton at each O, or a hydride beside each metal atom, relaxed, undid that and relaxed again, and kept any form that was over 0.04 eV lower with no O–O or metal–metal bond. A wider search can still find lower ones. A sputtered or ALD film isn't made so, and its structure may differ.", "known_errors": "At 34 sites r²SCAN's search was repeated with twice the effort and another seed. Of their 50 lowest barriers, 37 stayed within 0.05 eV. The rest moved by a median of 24%, and three several-fold, mostly as the defect began in another form. At the full cutoff and with opposite finite differences, 12 hops' r²SCAN prefactors moved by 0.08 of a decade (root mean square; 20%), but the harmonic approximation itself wasn't tested. Converged again in cells eight times as large, in r²SCAN at the lower cutoff, 61 barriers moved by 0.10 eV (root mean square; 12% of their mean), and most where the defect rearranges the film widely. Nine more had saddles whose filled level lay over r²SCAN's conduction edge or within 0.3 eV of it, and at least four of those ionised. Even with their electrons kept at the defect, the nine fell by 25% on average (17% in HSE06 at those structures), and two by over 75%. At the same structures, 31 r²SCAN barriers differed in VASP by 0.05 eV (root mean square; 6%). Against the RPA at the same structures, 36 barriers of defects with H were on average 12% lower in r²SCAN, and 7 to 8% in HSE06 and DD-PBE0, while HISS's scattered by 12%. For 24 of bare vacancies, the root mean square difference was 5% in HSE06 and DD-PBE0, 10% in r²SCAN and 14% in HISS. ", "lab_check": "We found no measurement of single hops in a film, or of H⁻'s, so only H⁺'s long-range diffusion was tested. For H⁺ in crystalline In₂O₃, HSE06's diffusivity at 450 °C was 6 times the measured one, within our bar of 30 times, but its activation energy was 44% (0.21 eV) too high, which misses our bar of 25%. In amorphous InGaZnO₄, HSE06's diffusivity (a geometric mean of eight cells) was off from four measured ones by a factor of 12 (from the logarithms' root mean square), within the bar of 30, being about 12 times too low at 100 °C and 19 times too high at 400. Its activation energy was 54% (0.44 eV) over the slope through those four, which misses the bar of 25%, and the other methods' were 46 to 68% over. The search was widened after the first comparison, in which HSE06 had a factor of 14 and 61%. The four are from one study, by way of a later paper's figure, of films rich in H whose ratio we took to be 1:1:1, and don't lie on one line: deuterium's slope up to 200 °C is 0.89 eV, and H's from 300 °C is 1.29. In crystalline ZnO, where we set no bar as measured slopes disagree, HSE06's diffusivity at 300 °C was about 85 times two measured ones, which traps may lower. Models of films' anneals and transistors' drift that were built on like calculations have missed their tests against measurements.", "cell": {"atoms": "In42 Ga14 Zn14 O98", "side_Å": 13.0, "film's_density_g/cm³": 6.27}, "site": "cell 3, site 71, an O that was chosen at random, apart from its cell's others", "charges": [{"charge": "+1", "start": {"hydrogen_is": "a hydroxyl", "hydrogen": [{"nearest_O_Å": 0.988, "next_O_Å": 1.73, "between_those_O_Å": 2.72, "nearest_O's_metals": "Zn at 1.97 Å (4 O), In at 2.20 Å (6 O)", "Bader_charge_e": 0.61}]}, "search": "17 relaxations at neighbouring places, 36 NEBs and 48 saddles", "hops": [{"hop": "the proton moves to another O", "saddles_on_the_way": 1, "H_moves_Å": [1.5], "film's_change": {"furthest_move": "Ga by 0.98 Å", "move_over_0.5_Å": "1 Ga", "bonds_broken": "1 Ga–O", "bonds_made": "1 Ga–O"}, "saddle": {"its_unstable_mode_moves_most": "H", "hydrogen": [{"nearest_O_Å": 1.239, "next_O_Å": 1.26, "between_those_O_Å": 2.43, "nearest_O's_metals": "In at 2.10 Å (5 O), In at 2.16 Å (6 O), In at 2.27 Å (6 O)", "Bader_charge_e": 0.6}], "atoms_within_3.5_Å_of_the_moving_H_xyz": "H 0.00 0.00 0.00; O 0.86 0.89 0.07; O -1.09 -0.49 -0.39; In -0.99 1.66 -1.00; O 0.41 -1.22 1.87; O 0.13 0.42 -2.53; Zn -0.66 -1.48 -2.07; In 1.66 0.51 1.97; In 2.13 0.61 -1.65; Ga -2.09 -1.69 0.67; O 2.35 -1.43 -0.89; O -1.73 2.28 0.84; In 1.77 -2.46 1.02; O -2.41 -0.86 2.27", "imaginary_wavenumber_cm⁻¹": 1163}, "end": {"hydrogen_is": "a hydroxyl", "hydrogen": [{"nearest_O_Å": 0.984, "next_O_Å": 1.98, "between_those_O_Å": 2.71, "nearest_O's_metals": "In at 2.17 Å (5 O), In at 2.21 Å (6 O), In at 2.36 Å (6 O)", "Bader_charge_e": 0.59}]}, "end_over_the_start_eV": {"r²SCAN": 0.6, "HSE06": 0.62, "DD-PBE0": 0.62, "HISS": 0.61, "HSE06, relaxed": 0.62}, "barrier_eV": {"r²SCAN": 0.96, "HSE06": 0.98, "DD-PBE0": 0.98, "HISS": 1.01, "HSE06, relaxed": 0.99}, "barrier's_range_across_methods": {"eV": 0.05, "percent_of_their_mean": 5}, "zero-point_change_eV": -0.1, "rates": {"100 °C": {"prefactor_THz": 320.0, "log10_of_the_rate_per_second": {"r²SCAN": 1.6, "HSE06": 1.2, "DD-PBE0": 1.2, "HISS": 0.9, "HSE06, relaxed": 1.1}, "range_in_decades": 0.7, "H's_rate_over_D's": 5.8}, "250 °C": {"prefactor_THz": 83.0, "log10_of_the_rate_per_second": {"r²SCAN": 4.7, "HSE06": 4.5, "DD-PBE0": 4.4, "HISS": 4.2, "HSE06, relaxed": 4.4}, "range_in_decades": 0.5, "H's_rate_over_D's": 3.2}, "400 °C": {"prefactor_THz": 44.0, "log10_of_the_rate_per_second": {"r²SCAN": 6.5, "HSE06": 6.3, "DD-PBE0": 6.3, "HISS": 6.1, "HSE06, relaxed": 6.2}, "range_in_decades": 0.4, "H's_rate_over_D's": 2.4}}}, {"hop": "the proton moves to another O", "saddles_on_the_way": 1, "H_moves_Å": [2.63], "film's_change": {"furthest_move": "Ga by 1.42 Å", "move_over_0.5_Å": "1 Ga", "bonds_broken": "2 Ga–O", "bonds_made": "2 Ga–O"}, "saddle": {"its_unstable_mode_moves_most": "H", "hydrogen": [{"nearest_O_Å": 1.208, "next_O_Å": 1.24, "between_those_O_Å": 2.39, "nearest_O's_metals": "Ga at 1.90 Å (5 O), Zn at 2.06 Å (4 O), In at 2.22 Å (6 O)", "Bader_charge_e": 0.6}], "atoms_within_3.5_Å_of_the_moving_H_xyz": "H 0.00 0.00 0.00; O 1.12 0.44 -0.04; O -0.89 -0.77 0.38; Ga 1.20 -0.75 1.44; O 0.23 -0.78 -2.33; Ga -2.48 0.15 0.44; In -0.78 1.07 -2.30; Zn 2.08 -0.53 -1.58; In -0.50 -2.57 -0.63; O 1.36 -2.30 0.44; O -1.94 1.70 1.30; O 0.39 0.07 2.88; O -0.36 2.74 -1.13; O -2.70 0.43 -1.36; In 1.92 2.50 -0.30; In -0.28 2.06 2.64", "imaginary_wavenumber_cm⁻¹": 920}, "end": {"hydrogen_is": "a hydroxyl", "hydrogen": [{"nearest_O_Å": 0.996, "next_O_Å": 1.7, "between_those_O_Å": 2.63, "nearest_O's_metals": "Ga at 1.86 Å (4 O), In at 2.14 Å (6 O)", "Bader_charge_e": 0.59}]}, "end_over_the_start_eV": {"r²SCAN": 0.9, "HSE06": 0.94, "DD-PBE0": 0.95, "HISS": 0.99, "HSE06, relaxed": 0.95}, "barrier_eV": {"r²SCAN": 1.09, "HSE06": 1.17, "DD-PBE0": 1.18, "HISS": 1.3, "HSE06, relaxed": 1.18}, "barrier's_range_across_methods": {"eV": 0.21, "percent_of_their_mean": 18}, "zero-point_change_eV": -0.14, "rates": {"100 °C": {"prefactor_THz": 1100.0, "log10_of_the_rate_per_second": {"r²SCAN": 0.3, "HSE06": -0.8, "DD-PBE0": -0.9, "HISS": -2.5, "HSE06, relaxed": -0.9}, "range_in_decades": 2.8, "H's_rate_over_D's": 3.6}, "250 °C": {"prefactor_THz": 380.0, "log10_of_the_rate_per_second": {"r²SCAN": 4.1, "HSE06": 3.3, "DD-PBE0": 3.2, "HISS": 2.0, "HSE06, relaxed": 3.2}, "range_in_decades": 2.0, "H's_rate_over_D's": 2.6}, "400 °C": {"prefactor_THz": 210.0, "log10_of_the_rate_per_second": {"r²SCAN": 6.2, "HSE06": 5.6, "DD-PBE0": 5.5, "HISS": 4.6, "HSE06, relaxed": 5.5}, "range_in_decades": 1.6, "H's_rate_over_D's": 2.2}}}, {"hop": "the proton moves to another O", "saddles_on_the_way": 1, "H_moves_Å": [3.87], "film's_change": {"furthest_move": "In by 1.15 Å", "move_over_0.5_Å": "1 In, 1 Ga, 1 Zn and 1 O", "bonds_broken": "1 In–O and 1 Ga–O", "bonds_made": "2 In–O, 1 Ga–O and 1 Zn–O"}, "saddle": {"its_unstable_mode_moves_most": "H", "hydrogen": [{"nearest_O_Å": 1.209, "next_O_Å": 1.26, "between_those_O_Å": 2.45, "nearest_O's_metals": "In at 2.13 Å (5 O), In at 2.21 Å (5 O), In at 2.31 Å (6 O)", "Bader_charge_e": 0.59}], "atoms_within_3.5_Å_of_the_moving_H_xyz": "H 0.00 0.00 0.00; O -0.62 0.87 -0.57; O 0.81 -0.91 0.34; In -0.98 -0.74 -1.92; In 2.09 0.90 0.24; O -2.06 -0.05 1.72; O 1.07 1.56 1.91; Ga 0.40 -2.31 1.57; In -1.95 1.87 0.89; In -0.39 0.46 3.04; Zn 1.89 -2.23 -1.04; O 0.54 0.31 -3.09; O 0.06 -2.56 -1.88; Ga -2.66 -1.59 0.87; O 2.86 -0.43 -1.44; O -1.31 -2.79 0.98; In 0.01 2.66 -1.87; O -2.88 -1.34 -0.94; O 2.00 2.42 -1.24", "imaginary_wavenumber_cm⁻¹": 1055}, "end": {"hydrogen_is": "a hydroxyl", "hydrogen": [{"nearest_O_Å": 1.001, "next_O_Å": 1.63, "between_those_O_Å": 2.61, "nearest_O's_metals": "In at 2.10 Å (5 O), In at 2.13 Å (5 O), In at 2.48 Å (6 O)", "Bader_charge_e": 0.63}]}, "end_over_the_start_eV": {"r²SCAN": 0.33, "HSE06": 0.39, "DD-PBE0": 0.39, "HISS": 0.43, "HSE06, relaxed": 0.39}, "barrier_eV": {"r²SCAN": 1.13, "HSE06": 1.25, "DD-PBE0": 1.26, "HISS": 1.46, "HSE06, relaxed": 1.24}, "barrier's_range_across_methods": {"eV": 0.33, "percent_of_their_mean": 26}, "zero-point_change_eV": -0.17, "rates": {"100 °C": {"prefactor_THz": 5700.0, "log10_of_the_rate_per_second": {"r²SCAN": 0.5, "HSE06": -1.1, "DD-PBE0": -1.3, "HISS": -4.0, "HSE06, relaxed": -1.0}, "range_in_decades": 4.5, "H's_rate_over_D's": 5.4}, "250 °C": {"prefactor_THz": 1200.0, "log10_of_the_rate_per_second": {"r²SCAN": 4.2, "HSE06": 3.1, "DD-PBE0": 2.9, "HISS": 1.0, "HSE06, relaxed": 3.1}, "range_in_decades": 3.2, "H's_rate_over_D's": 3.1}, "400 °C": {"prefactor_THz": 560.0, "log10_of_the_rate_per_second": {"r²SCAN": 6.3, "HSE06": 5.4, "DD-PBE0": 5.3, "HISS": 3.8, "HSE06, relaxed": 5.4}, "range_in_decades": 2.5, "H's_rate_over_D's": 2.4}}}]}, {"charge": "−1", "start": {"hydrogen_is": "H on metal", "hydrogen": [{"nearest_O_Å": 2.276, "its_metals": "In at 1.81 Å (4 O), Ga at 1.85 Å (4 O)", "Bader_charge_e": -0.43}]}, "search": "22 relaxations at neighbouring places, 16 NEBs and 24 saddles", "ionising": "It can give electrons to the conduction band, as it becomes a hydroxyl. In r²SCAN the lowest such way found has its top 0.73 eV over the start. That is only an upper bound, and has no rate, since the band lies well over its true edge at this k-point.", "hops": [{"hop": "H moves among the metals", "saddles_on_the_way": 1, "H_moves_Å": [2.77], "film's_change": {"furthest_move": "O by 0.99 Å", "move_over_0.5_Å": "3 O", "bonds_broken": "3 In–O", "bonds_made": "2 In–O, 1 Ga–O and 1 Zn–O"}, "saddle": {"its_unstable_mode_moves_most": "H", "hydrogen": [{"nearest_O_Å": 2.244, "its_metals": "In at 1.72 Å (4 O)", "Bader_charge_e": -0.35}], "atoms_within_3.5_Å_of_the_moving_H_xyz": "H 0.00 0.00 0.00; In 1.16 -0.42 1.19; O 0.75 1.16 -1.77; In -1.24 0.55 -2.09; O -2.40 -0.61 -0.73; O -0.45 -1.07 2.40; In 1.64 -0.67 -2.11; In -2.32 -0.81 1.43; O 2.97 -0.65 -0.52; O -2.31 1.34 1.63; In -1.08 2.84 0.88; O -2.05 2.26 -0.96; O 1.19 -2.84 -0.89; O -0.19 -1.23 -2.98; O 2.30 1.12 2.14", "imaginary_wavenumber_cm⁻¹": 129}, "end": {"hydrogen_is": "H on metal", "hydrogen": [{"nearest_O_Å": 2.43, "its_metals": "In at 1.79 Å (4 O), In at 2.01 Å (5 O)", "Bader_charge_e": -0.4}]}, "end_over_the_start_eV": {"r²SCAN": 0.29, "HSE06": 0.39, "DD-PBE0": 0.39, "HISS": 0.48, "HSE06, relaxed": 0.39}, "barrier_eV": {"r²SCAN": 0.47, "HSE06": 0.46, "DD-PBE0": 0.46, "HISS": 0.47, "HSE06, relaxed": 0.47}, "barrier's_range_across_methods": {"eV": 0.01, "percent_of_their_mean": 3}, "zero-point_change_eV": -0.04, "rates": {"100 °C": {"prefactor_THz": 10.0, "log10_of_the_rate_per_second": {"r²SCAN": 6.6, "HSE06": 6.7, "DD-PBE0": 6.8, "HISS": 6.7, "HSE06, relaxed": 6.7}, "range_in_decades": 0.2, "H's_rate_over_D's": 1.3}, "250 °C": {"prefactor_THz": 9.1, "log10_of_the_rate_per_second": {"r²SCAN": 8.4, "HSE06": 8.5, "DD-PBE0": 8.5, "HISS": 8.5, "HSE06, relaxed": 8.4}, "range_in_decades": 0.1, "H's_rate_over_D's": 1.3}, "400 °C": {"prefactor_THz": 8.6, "log10_of_the_rate_per_second": {"r²SCAN": 9.4, "HSE06": 9.5, "DD-PBE0": 9.5, "HISS": 9.5, "HSE06, relaxed": 9.4}, "range_in_decades": 0.1, "H's_rate_over_D's": 1.2}}, "notes": ["In HISS there is little or no barrier back, so the end wouldn't last."]}, {"hop": "H moves among the metals", "saddles_on_the_way": 1, "H_moves_Å": [2.44], "film's_change": {"furthest_move": "O by 0.40 Å", "bonds_broken": "1 In–O", "bonds_made": "1 In–O"}, "saddle": {"its_unstable_mode_moves_most": "H", "hydrogen": [{"nearest_O_Å": 2.303, "its_metals": "Ga at 1.59 Å (4 O)", "Bader_charge_e": -0.39}], "atoms_within_3.5_Å_of_the_moving_H_xyz": "H 0.00 0.00 0.00; Ga 0.40 -1.20 0.97; O 2.18 -0.73 -0.11; O -1.51 -1.00 1.46; O 0.45 1.25 -2.17; O -2.06 1.54 0.27; Zn -2.71 -0.36 0.04; In -0.77 2.60 -0.99; In 2.21 1.53 -1.12; O 1.00 2.78 0.23; In 1.68 -1.37 -2.04; O 0.38 -3.05 0.39; In 1.67 1.90 2.00; O 0.96 -1.56 2.72; O 0.05 1.23 3.12; O -0.11 -2.49 -2.25; In -1.94 1.37 2.40", "imaginary_wavenumber_cm⁻¹": 274}, "end": {"hydrogen_is": "H on metal", "hydrogen": [{"nearest_O_Å": 2.338, "its_metals": "Ga at 1.86 Å (4 O), In at 1.98 Å (5 O)", "Bader_charge_e": -0.46}]}, "end_over_the_start_eV": {"r²SCAN": 0.47, "HSE06": 0.52, "DD-PBE0": 0.52, "HISS": 0.58}, "barrier_eV": {"r²SCAN": 0.7, "HSE06": 0.78, "DD-PBE0": 0.78, "HISS": 0.88, "HSE06, relaxed": 0.77}, "barrier's_range_across_methods": {"eV": 0.18, "percent_of_their_mean": 22}, "zero-point_change_eV": -0.05, "rates": {"100 °C": {"prefactor_THz": 44.0, "log10_of_the_rate_per_second": {"r²SCAN": 4.2, "HSE06": 3.1, "DD-PBE0": 3.1, "HISS": 1.8, "HSE06, relaxed": 3.2}, "range_in_decades": 2.4, "H's_rate_over_D's": 1.3}, "250 °C": {"prefactor_THz": 38.0, "log10_of_the_rate_per_second": {"r²SCAN": 6.8, "HSE06": 6.0, "DD-PBE0": 6.0, "HISS": 5.1, "HSE06, relaxed": 6.2}, "range_in_decades": 1.7, "H's_rate_over_D's": 1.3}, "400 °C": {"prefactor_THz": 36.0, "log10_of_the_rate_per_second": {"r²SCAN": 8.3, "HSE06": 7.7, "DD-PBE0": 7.7, "HISS": 7.0, "HSE06, relaxed": 7.8}, "range_in_decades": 1.3, "H's_rate_over_D's": 1.3}}, "notes": ["At the end, relaxing in HSE06 led to another structure, with a move of 1.0 Å, so that has no value."]}]}], "note_on_the_runs": "A run of rough relaxations has up to four, with the time of all and the steps of the longest.", "run_times": ["rough r²SCAN relaxations of a search, in our DFT code, 11 runs (169 atoms): 92 to 611 s each on 8 vCPUs (AMD EPYC).", "rough r²SCAN bands, with their saddles and descents, in our DFT code, 52 runs (169 atoms): 154 to 2,356 s each on 8 vCPUs (AMD EPYC).", "r²SCAN saddle search and single point, in our DFT code, 6 runs (169 atoms): 313 to 436 s each on 8 vCPUs (AMD EPYC).", "single points in HSE06, DD-PBE0, HISS, with the search for lower states, in our DFT code, 10 runs (169 atoms): 37 to 58 s each on one H200.", "HSE06 saddle search and single point, in our DFT code, 5 runs (169 atoms): 29 to 39 s each on one H200.", "r²SCAN relaxation and single point, in our DFT code, 5 runs (169 atoms): 247 to 334 s each on 8 vCPUs (AMD EPYC).", "HSE06 relaxation and single point, in our DFT code, 5 runs (169 atoms): 20 to 26 s each on one H200.", "the whole cell's rough r²SCAN force constants, by finite differences, in our DFT code, 7 runs (169 atoms): 159 to 215 s each on one H200."]}